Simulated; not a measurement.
{"formula": "BaSr3Pd", "space_group": "Pm-3m", "property": "relaxed structure and formation energy", "method": {"name": "r²SCAN", "program": "dft", "known_error": "On alloys and other crystals with few anions or none in our tests, it missed measured formation enthalpies by 0.05 eV per atom and volumes by 1.5% on average. Its competing phases and elements may have used any of our builds. Put on one zero, their energies agreed within 0.13 meV per atom in nine of ten, but about one magnetic run in fifty ended in another state."}, "notes": ["A learned potential took the relaxation's first steps, and DFT finished it. No distortion of lower symmetry was looked for, except any that an order of spins or orbitals brings, so the crystal may be unstable against one.", "The hull is built from a list of measured and predicted phases of these elements, in the same method. Most of those were relaxed by a learned potential and then loosely by DFT, which in a few left the potential's cell as it was.", "In our tests the cohesive energies of 22 transition metals missed by 0.4 eV per atom on average, and a compound carries its elements' errors in proportion.", "The states at the Fermi level are averaged over about 0.1 eV.", "The formation energy is relative to bcc Ba, fcc Sr (ferromagnetic in r²SCAN, unlike the real metal; the moments lower that metal by about 8 meV per Sr atom) and fcc Pd (ferromagnetic in r²SCAN, unlike the real metal; the moments lower that metal by about 10 meV per Pd atom)."], "caution": "Some of these results are doubtful; see the notes after them.", "structure": {"cell": {"a": 6.154}, "sites": [["Ba", "1a", 0, 0, 0], ["Sr", "3c", 0, 0.5, 0.5], ["Pd", "1b", 0.5, 0.5, 0.5]], "relaxed_in": "r²SCAN", "before_relaxation": {"source": "a calculated one from the Open Quantum Materials Database", "space_group": "Pm-3m", "cell": {"a": 6.128}, "sites": [["Ba", "1a", 0, 0, 0], ["Sr", "3c", 0, 0.5, 0.5], ["Pd", "1b", 0.5, 0.5, 0.5]]}}, "values": {"formation_energy_eV_per_atom": -0.273, "energy_above_hull_meV_per_atom": 23, "cohesive_energy_eV_per_atom": 2.58, "band_gap_eV": 0.0, "states_at_fermi_level_per_eV_per_atom": 0.58, "unenhanced_sommerfeld_coefficient_mJ_per_K2_per_mol_of_atoms": 1.36, "density_g_per_cm3": 3.61, "volume_Å3_per_atom": 46.62, "magnetic_order": "ferromagnetic", "kind_of_order_is_decided_in_this_method": true, "net_moment_μB_per_formula_unit": 0.36, "dimensions_of_bonding": 3, "is_polar": false, "nearest_neighbours_Å": {"Sr–Pd": 3.08, "Ba–Sr": 4.35}, "neighbours": {"Ba": "12 Sr at 4.35 Å [cuboctahedron]", "Sr": "2 Pd at 3.08 Å (180° apart), 4 Ba at 4.35 Å and 8 Sr at 4.35 Å", "Pd": "6 Sr at 3.08 Å [octahedron]"}, "lowest_mixture_of_other_formulas": [{"formula": "Ba2SrPd", "space_group": "Immm", "share_of_atoms": 0.4, "formation_energy_eV_per_atom": -0.367, "structure_is_from": "Alexandria"}, {"formula": "Sr6Pd", "space_group": "Pnma", "share_of_atoms": 0.35, "formation_energy_eV_per_atom": -0.217, "structure_is_from": "Alexandria"}, {"formula": "Sr4Pd", "space_group": "I4/mmm", "share_of_atoms": 0.25, "formation_energy_eV_per_atom": -0.294, "structure_is_from": "OQMD"}], "energy_above_that_mixture_meV_per_atom": 23}, "notes_on_the_results": {"notes": ["Another structure of this formula, one from OQMD in space group I4mm, lies 20 meV per atom below the crystal. That structure has a formation energy of −0.294 eV per atom and 47.8 Å³ per atom, and is listed with 5 atoms in its primitive cell. On its own mesh of k-points, that structure's gap is zero in r²SCAN.", "DFT often gives a metal weak moments that the real one lacks, so this one's may not be real."]}, "run_times": {"relaxation_and_ground_state": ["The learned potential PET-MAD, first guess at the structure, which DFT may not use (5 atoms): 12 s on 4 vCPUs (AMD EPYC).", "r²SCAN single point, 6 runs: from 6 s (5 atoms, 128 k-points, light settings) to 1.9 min (10 atoms, 64 k-points, spin-polarised, light settings) on 4 vCPUs (Intel Xeon), summing to 4.1 min.", "r²SCAN relaxation, 2 runs (5 atoms): 15 s (500 k-points, 4 steps) and 43 s (256 k-points, spin-polarised, 5 steps) on 4 vCPUs (Intel Xeon).", "r²SCAN relaxation (5 atoms, 500 k-points, spin-polarised, 4 steps): 18 s on 16 vCPUs (Intel Xeon).", "r²SCAN single point with band energies (5 atoms, 500 k-points, bands at 72 k-points, spin-polarised): 40 s on 16 vCPUs (Intel Xeon).", "Together these used 37 vCPU-minutes."]}}